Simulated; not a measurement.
{"formula": "NdSF", "space_group": "P4/nmm", "property": "refractive index and optical absorption", "method": {"name": "r²SCAN by independent particles, moved to HSE06's gap, without excitons, local fields, phonons or spin–orbit coupling", "program": "our DFT code"}, "notes": ["The 4f electrons of Nd are held in the core, so every transition from or to them is missing, and the real crystal can absorb light below these onsets.", "The onsets share the error of HSE06's gap. In our tests on six semiconductors with 4f electrons in the core, HSE06's gap was narrower than the measured one, mostly an edge of absorption, by 0.35 eV on average and by up to 0.6.", "The remaining notes are on the crystal's structure and ground state.", "Nd is calculated as trivalent, with its 4f electrons held in the core, so their moment and levels are left out. Its PAW file is pslibrary's, regenerated with an added f projector that was set by agreement with VASP.", "The gap in r²SCAN is typically 20 to 30% too narrow, by our tests."], "values": {"refractive_index_at_long_wavelengths": 2.31, "electronic_permittivity": 5.32, "refractive_index_at_589_nm": 2.42, "refractive_index_at_589_nm_by_polarisation": {"across c": 2.49, "along c": 2.27}, "birefringence_at_long_wavelengths": 0.169, "birefringence_at_589_nm": 0.224, "abbe_number": null, "onset_of_direct_absorption_at_1_per_μm_eV": 2.63, "onset_above_band_gap_eV": 0.47, "onset_of_direct_absorption_at_10_per_μm_eV": 4.54, "direct_absorption_at_589_nm_per_μm": 0, "efficiency_of_an_ideal_solar_cell_0.5_μm_thick_by_direct_absorption_percent": 9.7}, "measured": ["Measured: refractive index 2.04 (at 589 nm, middle principal value).", "Measured: refractive index 2.04 (tetragonal, PbFCl type, least principal value, immersion)."], "structure": {"origin_choice": 2, "cell": {"a": 3.946, "c": 6.935}, "sites": [["Nd", "2c", 0.25, 0.25, 0.2281], ["S", "2c", 0.25, 0.25, 0.6487], ["F", "2a", 0.75, 0.25, 0]], "relaxed_in": "r²SCAN", "starting_structure": "a measured one from the Crystallography Open Database"}, "ground_state": {"method": "r²SCAN", "program": "our DFT code", "energy_above_hull_meV_per_atom": 0, "magnetic_order_without_4f_moments": "none"}, "notes_on_the_results": {"notes": ["Every transition is moved up by 0.49 eV, which makes the least direct gap 2.15 eV, as in HSE06. That is also its band gap.", "The transition across r²SCAN's least direct gap, at Γ, is forbidden or nearly so: its Kane energy 2|p|²/m is under 0.01 eV. The first transition at that point whose mean Kane energy is 1 eV or more lies 1.47 eV higher.", "Direct absorption that is under 1 per μm, but can still matter in a thick piece, begins at the least direct gap of 2.15 eV.", "Some polarisation reaches 1 per μm at 2.55 eV, and at 3.80 eV all of them do, a spread of 1.26 eV. By axis, it is first reached at 2.55 eV across c and 3.80 eV along c.", "Up to 9 eV, the mean ε₂, smoothed, has a peak of 12 at 6.7 eV.", "The mean index rises by 0.1018 from 656 to 486 nm, for an Abbe number of 13.9, which doesn't count, since the crystal absorbs at or near those wavelengths.", "Sunlight (AM1.5G) offers 11.5 mA/cm² above the band gap of 2.15 eV, of which a film 500 nm thick on a mirror, with no reflection at its front, absorbs 5.7. With only the radiative loss of a perfect absorber with that gap, a film's efficiency would be 9.7%."], "on_the_method": {"known_error": "We have no test with 4f electrons held in the core, and in our tests on 54 other crystals with direct gaps over 1.2 eV, it missed the refractive index measured below the gap by 3% on average."}}, "run_times": {"this_property": ["Our DFT code, HSE06 single point with band energies (6 atoms, 108 k-points, bands at 2 k-points): 23 s on 16 vCPUs (AMD EPYC).", "Our DFT code, r²SCAN single point with independent-particle optics, 2 runs (6 atoms, 150 k-points): 4 s (1 k-point for the optics, 20 empty bands) and 46 s (33 empty bands) on 4 vCPUs (AMD EPYC).", "Together these used 9.5 vCPU-minutes."]}}